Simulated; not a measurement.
{"formula": "Rb5Ni2O4", "space_group": "P-1", "property": "electric field gradients and quadrupole couplings", "method": {"name": "r²SCAN", "program": "our DFT code", "known_error": "In our tests on 74 crystals, none a known magnet or with a U, 83 quadrupole couplings lay typically 10% from the measured ones, but small ones can be far off, and in four salts with nearly degenerate d orbitals Fe's Mössbauer splittings were mostly 1.6 to 3 times too large."}, "notes": ["The gradients are for atoms at rest. Vzz is the tensor's principal value of largest size. A coupling is the size of eQVzz/h, for the isotope's tabulated quadrupole moment Q (Stone, IAEA, INDC(NDS)-0833, 2021). A site's number counts its element's sites in the structure's order.", "The gradients are those of the magnetic state, whose order, uneven filling of the orbitals or slight distortion can give a site a gradient or an asymmetry that the structure's symmetry forbids. Where it makes a site's atoms differ, the largest is given. An NQR line leaves out the hyperfine field of that order, which would split it.", "The remaining notes are on the crystal's structure and ground state.", "r²SCAN can choose the wrong magnetic order, or give one to a crystal that really has none."], "caution": "Some of these results are doubtful; see the notes after them.", "values": {"sites": {"Rb1": {"Vzz_1e21_V_per_m2": 1.72, "asymmetry": 0.89, "Vzz_axis": "at 57° to its shortest bond (to O)", "isotope": "87Rb", "quadrupole_coupling_size_MHz": 5.56, "highest_NQR_line_MHz": 3.13}, "Rb2": {"Vzz_1e21_V_per_m2": -1.76, "asymmetry": 0.74, "Vzz_axis": "at 24° to its shortest bond (to O)", "isotope": "87Rb", "quadrupole_coupling_size_MHz": 5.7, "highest_NQR_line_MHz": 3.1}, "Rb3": {"Vzz_1e21_V_per_m2": -6.33, "asymmetry": 0.37, "Vzz_axis": "towards a neighbouring O", "isotope": "87Rb", "quadrupole_coupling_size_MHz": 20.4, "highest_NQR_line_MHz": 10.4}, "Rb4": {"Vzz_1e21_V_per_m2": 4.5, "asymmetry": 0.48, "Vzz_axis": "at 84° to its shortest bond (to O)", "isotope": "87Rb", "quadrupole_coupling_size_MHz": 14.5, "highest_NQR_line_MHz": 7.54}, "Rb5": {"Vzz_1e21_V_per_m2": -3.45, "asymmetry": 0.95, "Vzz_axis": "at 42° to its shortest bond (to O)", "isotope": "87Rb", "quadrupole_coupling_size_MHz": 11.1, "highest_NQR_line_MHz": 6.34}, "Ni1": {"Vzz_1e21_V_per_m2": 15.0, "asymmetry": 1.0, "isotope": "61Ni", "quadrupole_coupling_size_MHz": 58.8, "highest_NQR_line_MHz": 33.9}, "Ni2": {"Vzz_1e21_V_per_m2": 9.59, "asymmetry": 0.38, "isotope": "61Ni", "quadrupole_coupling_size_MHz": 37.6, "highest_NQR_line_MHz": 19.2}, "O1": {"Vzz_1e21_V_per_m2": -3.66, "asymmetry": 0.43, "isotope": "17O", "quadrupole_coupling_size_MHz": 2.26, "highest_NQR_line_MHz": 0.656}, "O2": {"Vzz_1e21_V_per_m2": -4.23, "asymmetry": 0.05, "isotope": "17O", "quadrupole_coupling_size_MHz": 2.62, "highest_NQR_line_MHz": 0.785}, "O3": {"Vzz_1e21_V_per_m2": -2.47, "asymmetry": 0.36, "isotope": "17O", "quadrupole_coupling_size_MHz": 1.53, "highest_NQR_line_MHz": 0.448}, "O4": {"Vzz_1e21_V_per_m2": 1.84, "asymmetry": 0.52, "isotope": "17O", "quadrupole_coupling_size_MHz": 1.14, "highest_NQR_line_MHz": 0.326}}}, "structure": {"cell": {"a": 7.024, "b": 9.188, "c": 9.47, "alpha": 61.13, "beta": 89.49, "gamma": 70.78}, "sites": [["Rb", "2i", 0.1042, 0.0653, 0.2207], ["Rb", "2i", 0.0899, 0.6679, 0.2215], ["Rb", "2i", 0.2764, 0.4424, 0.982], ["Rb", "2i", 0.372, 0.8631, 0.6304], ["Rb", "2i", 0.3864, 0.3283, 0.6191], ["Ni", "2i", 0.0109, 0.7112, 0.5732], ["Ni", "2i", 0.3698, 0.9265, 0.9667], ["O", "2i", 0.2026, 0.2855, 0.3289], ["O", "2i", 0.2284, 0.7052, 0.4809], ["O", "2i", 0.3098, 0.7598, 0.9559], ["O", "2i", 0.3326, 0.138, 0.9569]], "relaxed_in": "r²SCAN", "starting_structure": "a guess, made by putting other elements into another crystal's structure, and relaxing or resizing it with learned potentials"}, "ground_state": {"method": "r²SCAN", "program": "our DFT code", "energy_above_hull_meV_per_atom": 23, "magnetic_order": "ferromagnetic", "kind_of_order_is_decided_in_this_method": false}, "notes_on_the_results": {"notes": ["The gradient at Ni1 and Ni2 is less sure than the known error says. In our repeats of gradients over 0.3 × 10²¹ V/m² that passed our other checks, our DFT code's and VASP's sizes differed by over a quarter at 17 of 48 sites of Ni and 12 of 44 of Ir, against 4% of all others.", "Where the asymmetry is near 1, Vzz's sign and axis say little.", "The remaining notes are on the crystal's structure and ground state.", "The magnetic order is undecided, since the lowest states are too close to rank with confidence.", "Without a U, the gap in r²SCAN of a compound with moments on an open d shell can be several times too narrow."]}, "run_times": {"this_property": ["Our DFT code, r²SCAN single point with electric field gradients, 2 runs (22 atoms, spin-polarised): 5.7 min (210 k-points) and 9.3 min (441 k-points) on 16 vCPUs (Intel Xeon)."]}}